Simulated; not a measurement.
{"formula": "La2YPt4Ge3", "space_group": "P-4m2", "property": "electric field gradients and quadrupole couplings", "method": {"name": "r²SCAN", "program": "dft", "known_error": "These runs use's own PAW data, which differ from the ground state's."}, "notes": ["The gradients are for atoms at rest. Vzz is the tensor's principal value of largest size. A coupling is the size of eQVzz/h, for the isotope's tabulated quadrupole moment Q (Stone, IAEA, INDC(NDS)-0833, 2021). A site's number counts its element's sites in the structure's order.", "Spin–orbit coupling is left out, which can move the gradients at and beside Pt. In our tests it moved some heavy elements' by next to nothing, and Bi's in Bi₂Se₃ by over half."], "caution": "Some of these results are doubtful; see the notes after them.", "values": {"sites": {"La": {"Vzz_1e21_V_per_m2": 5.67, "asymmetry": 0.13, "isotope": "139La", "quadrupole_coupling_size_MHz": 28.2, "highest_NQR_line_MHz": 6.04}, "Y": {"Vzz_1e21_V_per_m2": 7.53, "asymmetry": 0.0}, "Pt1": {"Vzz_1e21_V_per_m2": -5.26, "asymmetry": 0.0, "Vzz_axis": "along c"}, "Pt2": {"Vzz_1e21_V_per_m2": -2.58, "asymmetry": 0.0, "Vzz_axis": "along c"}, "Pt3": {"Vzz_1e21_V_per_m2": 39.8, "asymmetry": 0.01, "Vzz_axis": "at right angles to c"}, "Ge1": {"Vzz_1e21_V_per_m2": 8.04, "asymmetry": 0.0, "isotope": "73Ge", "quadrupole_coupling_size_MHz": 38.1, "highest_NQR_line_MHz": 6.35}, "Ge2": {"Vzz_1e21_V_per_m2": -1.95, "asymmetry": 0.75, "isotope": "73Ge", "quadrupole_coupling_size_MHz": 9.22, "highest_NQR_line_MHz": 1.47}}}, "structure": {"cell": {"a": 4.328, "c": 11.166}, "sites": [["La", "2g", 0, 0.5, 0.2741], ["Y", "1a", 0, 0, 0], ["Pt", "1c", 0.5, 0.5, 0.5], ["Pt", "1d", 0, 0, 0.5], ["Pt", "2g", 0, 0.5, 0.8421], ["Ge", "1b", 0.5, 0.5, 0], ["Ge", "2g", 0, 0.5, 0.6202]], "relaxed_in": "r²SCAN", "starting_structure": "a calculated one from the Alexandria database"}, "ground_state": {"method": "r²SCAN", "program": "dft", "energy_above_hull_meV_per_atom": 111, "magnetic_order": "none"}, "notes_on_the_results": {"notes": ["By Löwdin's projections in the DFT code, Pt1's d orbitals hold 8.99 electrons, and dxy + dx²−y² − (dxz + dyz)/2 − dz² is +0.01, with z along the axis of Vzz; Pt2's d orbitals hold 8.98 electrons, and dxy + dx²−y² − (dxz + dyz)/2 − dz² is +0.03, with z along the axis of Vzz; Pt3's d orbitals hold 9.00 electrons, and dxy + dx²−y² − (dxz + dyz)/2 − dz² is 0.00, with z along the axis of Vzz. These counts move charge from anions to cations, so they compare only between sites with like neighbours, and to about 0.03 electron. A positive imbalance makes Vzz more positive, but uneven p orbitals, which aren't counted, often outweigh it.", "The gradient at Pt1, Pt2 and Pt3 is what is left of large parts that cancel.", "At La, Y, Ge1 and Ge2, a coarser mesh of k-points may change the gradient by up to a quarter, or by 0.04 × 10²¹ V/m² where it is small.", "We haven't compared a gradient at Pt1, Pt2 and Pt3 with measurement, so the known error doesn't cover it."]}, "run_times": {"this_property": ["r²SCAN single point with electric field gradients (10 atoms, 1,960 k-points): 4.4 min on 4 vCPUs (Intel Xeon).", "r²SCAN single point with electric field gradients on a coarser k-mesh as a check (10 atoms, 968 k-points): 48 s on 4 vCPUs (Intel Xeon).", "r²SCAN single point (10 atoms, 384 k-points): 75 s on 4 vCPUs (Intel Xeon).", "Together these used 26 vCPU-minutes."]}}